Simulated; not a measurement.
{"formula": "La3ScSe6", "space_group": "Cmc2_1", "property": "Bader charges", "method": {"name": "r²SCAN+rVV10, with Bader's analysis of the density", "program": "our DFT code", "known_error": "In our tests on over 100 crystals, our DFT code's and VASP's mean charges of an element differed by 0.01 e in the median, and by about 0.3 e at most, in perchlorates, where our DFT code's match a calculation with all the electrons."}, "notes": ["Sites are numbered by element in the order of the structure's list, and are given only where an element's atoms differ by 0.05 e or more.", "A Bader charge is not an oxidation state: in a salt it's usually smaller, and in an alloy it also counts how the atoms share the space.", "Our own script averages the atoms' charges, and gives any maximum of the density on a bond between two like atoms of a non-metal or metalloid to those atoms.", "The remaining notes are on the crystal's structure and ground state.", "The gap in r²SCAN+rVV10 is typically 20 to 30% too narrow, by our tests."], "caution": "The crystal's structure or ground state is in some doubt; see the notes after the results.", "values": {"mean_charges_e": {"La": 1.87, "Sc": 1.76, "Se": -1.23}, "charges_of_unlike_sites_e": {"Se1": -1.26, "Se2": -1.27, "Se3": -1.2, "Se4": -1.21}, "mean_basin_volumes_Å3": {"La": 22.2, "Sc": 12.8, "Se": 36.7}}, "structure": {"cell": {"a": 11.612, "b": 14.408, "c": 7.164}, "sites": [["La", "4a", 0, 0.0997, 0], ["La", "8b", 0.1846, 0.3991, 0.0815], ["Sc", "4a", 0, 0.3041, 0.6164], ["Se", "4a", 0, 0.2773, 0.2605], ["Se", "4a", 0, 0.465, 0.7783], ["Se", "8b", 0.1626, 0.0273, 0.2901], ["Se", "8b", 0.1662, 0.2345, 0.7977]], "relaxed_in": "r²SCAN+rVV10", "starting_structure": "a calculated one from the Alexandria database"}, "ground_state": {"method": "r²SCAN+rVV10", "program": "our DFT code", "energy_above_hull_meV_per_atom": 103, "magnetic_order": "none"}, "notes_on_the_results": {"notes": ["The remaining notes are on the crystal's structure and ground state.", "The crystal lies 103 meV per atom above another structure of this formula, one built by analogy with a form of Sm₃CrSe₆, in space group Pnnm."]}, "run_times": {"this_property": ["Our DFT code, r²SCAN+rVV10 single point with Bader charges (20 atoms, 64 k-points): 71 s on 16 vCPUs (Intel Xeon)."]}}